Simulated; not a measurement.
{"formula": "MnPd6Zn3", "space_group": "P2_1/m", "property": "orbital make-up of the electronic states", "method": {"name": "r²SCAN, with Löwdin's projections of the states", "program": "our DFT code", "known_error": "In our tests on 61 crystals, our DFT code and VASP agreed within 0.05 eV on a centre and 1 point on a share nine times in ten, but another choice of orbitals often changes a share by 10 to 60% of itself, and typically moves a centre by 0.1 eV, or by 0.3 for an early metal's d and 0.7 for a metal's p."}, "notes": ["Our DFT code projects the states on free atoms' orbitals, made orthogonal by Löwdin's method, and our own script averages over energy, so counts and shares are approximate.", "A shell's centre is the mean energy of the middle 80% of its filled states, over all its element's atoms, and its marks are the means around their 10% and 90% points. Its count includes its share of the bonds, so a formally empty shell has one too.", "In our tests against measurement (in arXiv:1505.05245 and arXiv:2007.11150), r²SCAN put the d states of Zn and Cd 1.6 to 3.2 eV too high.", "Energies are from the Fermi level, and states are counted down to −12 eV, or −17 for Zn 3d. A shell may have gaps between its marks, so its centre is a mean and needn't be a level. Weight in a distant band can pull a mark far out, and the centre too.", "Densities of states are of both spins, and are converged to about 5%, except beside narrow peaks and in dips. Those at the Fermi level are averaged over about 0.1 eV, so beside a steep edge they take in its tail.", "The remaining notes are on the crystal's structure and ground state.", "r²SCAN can give a metal moments that are too large, or that the real one lacks, and can choose the wrong order."], "caution": "Some of these results are doubtful; see the notes after them.", "values": {"filled_shells": {"Mn 3d": {"electrons_per_atom": 5.4, "centre_eV": -3.27, "lower_mark_eV": -4.7, "upper_mark_eV": -1.4}, "Pd 4d": {"electrons_per_atom": 9.5, "centre_eV": -2.91, "lower_mark_eV": -4.9, "upper_mark_eV": -1.2}, "Zn 3d": {"electrons_per_atom": 10.0, "centre_eV": -7.25, "lower_mark_eV": -7.6, "upper_mark_eV": -6.4}}, "states_at_the_fermi_level_per_eV_per_atom": 0.26, "mean_states_per_eV_per_atom_in_ranges_from_the_fermi_level": {"−1.5 to 0 eV": 0.77, "−0.3 to 0 eV": 0.26, "0 to 0.3 eV": 0.28, "0 to 1.5 eV": 0.31}, "shares_at_the_fermi_level_percent": {"Pd 4d": 40, "Mn 3d": 6, "Zn 3d": 1, "the rest": 53}, "states_at_the_fermi_level_per_eV_per_atom_of_its_element": {"Mn 3d": 0.16, "Pd 4d": 0.18, "Zn 3d": 0.007}}, "structure": {"cell": {"a": 8.012, "b": 4.079, "c": 8.86, "beta": 97.66}, "sites": [["Mn", "2e", 0.0538, 0.25, 0.3956], ["Pd", "2e", 0.1663, 0.25, 0.7094], ["Pd", "2e", 0.3684, 0.25, 0.3101], ["Pd", "2e", 0.5403, 0.25, 0.8991], ["Pd", "2e", 0.7378, 0.25, 0.4862], ["Pd", "2e", 0.85, 0.25, 0.789], ["Pd", "2e", 0.936, 0.25, 0.0954], ["Zn", "2e", 0.2449, 0.25, 0.0197], ["Zn", "2e", 0.4517, 0.25, 0.6031], ["Zn", "2e", 0.6489, 0.25, 0.191]], "relaxed_in": "r²SCAN", "starting_structure": "a calculated one from the Alexandria database"}, "ground_state": {"method": "r²SCAN", "program": "our DFT code", "energy_above_hull_meV_per_atom": 6, "magnetic_order": "antiferromagnetic"}, "notes_on_the_results": {"notes": ["Within 1.5 eV of the Fermi level the density of states, per eV and atom and averaged over about 0.1 eV, is highest (1.45) at −1.30 eV. Within 1.5 eV of the Fermi level it is lowest (0.21) at +0.45 eV.", "The rest of the states lies in shells that aren't named, such as most elements' outer s, or in no orbital, as between the atoms. At the Fermi level it is so large that the named shells are a poor description. Most metals' empty p shells aren't projected on, so their neighbours' counts and shares take in part of that weight."]}, "run_times": {"this_property": ["Our DFT code, r²SCAN single point with density of states (20 atoms, 180 k-points, 1,152-point k-mesh for the density of states, spin-polarised): 21 min on 16 vCPUs (Intel Xeon)."]}}